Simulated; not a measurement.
{"formula": "Dy4RhIn", "space_group": "F-43m", "property": "phonon-limited electrical resistivity", "method": {"name": "An attempt at harmonic phonons and their coupling to the electrons by linear response in r²SCAN, without spin–orbit coupling, and then at the Boltzmann equation, whose result our own script scales to the converged plasma energy", "program": "our DFT code", "known_error": "In our tests it gave 0.35 to 1.6 times the measured resistivities of 37 compounds, and typically 0.85 times, but no crystal in those tests has 4f moments. Those runs had passed the checks that this one failed."}, "notes": ["Our DFT code relaxed the crystal again in r²SCAN, where its volume is the same. Linear response gave its harmonic phonons and their coupling to the electrons, on a mesh that stands for a supercell 14 Å wide. The electrons' smearing of 0.4 eV, with which the phonons were calculated, can hide a weak charge-density wave. For the sums over the Fermi surface, the phonons and their coupling were interpolated onto a much denser mesh.", "The 4f moments of Dy, which would scatter the carriers too, are left out.", "The remaining notes are on the crystal's structure and ground state.", "Dy is calculated as trivalent, with its 4f electrons held in the core, so their moment and levels are left out. Its PAW file is pslibrary's, regenerated with an added f projector that was set by agreement with VASP."], "caution": "Some of these results are doubtful; see the notes after them.", "structure": {"cell": {"a": 13.578}, "sites": [["Dy", "16e", 0.0992, 0.0992, 0.0992], ["Dy", "24f", 0.3115, 0, 0], ["Dy", "24g", 0.5606, 0.25, 0.25], ["Rh", "16e", 0.8922, 0.8922, 0.8922], ["In", "16e", 0.3327, 0.3327, 0.3327]], "relaxed_in": "r²SCAN", "starting_structure": "a calculated one from the Materials Project"}, "values": {"resistivity_300K_microohm_cm": null}, "ground_state": {"method": "r²SCAN", "program": "our DFT code", "energy_above_hull_meV_per_atom": 0, "magnetic_order_without_4f_moments": "none"}, "notes_on_the_results": {"notes": ["No value is given. It is a semimetal or a poor metal, with a plasma energy of 1.3 eV in r²SCAN, whose few carriers depend too much on the functional and the mesh.", "The run's numbers follow all the same. They may be far off.", "By the Boltzmann equation, phonons give a perfect crystal 204 μΩ cm at 300 K.", "Carriers, in r²SCAN: a plasma energy of 1.32 eV, 0.44 states per eV per atom at the Fermi level, and a root mean square speed of 0.20 × 10⁶ m/s. The density of states is averaged over much less than 0.1 eV, and a mean over that range differs from it.", "Scattering: λ = 0.28, and λ_tr = 0.28 with each collision counted by how much it turns the current. Half of λ_tr comes from phonons under 9.1 meV. The lifetime, by Drude's formula, is 13.8 fs.", "In μΩ cm, the resistivity is 1207 λ_tr over the square of the plasma energy in eV, times 0.99 for how fully 300 K excites the phonons, and times 1.08 for the rest: the current favours the states that scatter least, and the bands change within kT of the Fermi level. With only the temperature and the phonons' excitation changed, as in Ziman's formula, it rises by 0.342% per K at 300 K, and falls to 43.9 μΩ cm at 77 K, where that formula errs high. Half of the resistivity at 77 K comes from phonons under 8.4 meV.", "The mean free path, weighted by the current, is 3.68 nm. A square wire 8 nm wide along an edge of the cubic cell would have 273 μΩ cm, if its walls scatter every electron diffusely. Wires in other directions may differ: in our two tests on cubic metals, they gave up to 7% more in NiAl, and about twice as much in ReO₃.", "By Drude's formula, the resistivity is scaled from the plasma energy on the Fermi surface's mesh to the converged one. The mean free path isn't scaled, and its change with the mesh isn't given. With an eighth of the points on the mesh for the Fermi surface, the resistivity comes out 12% lower, and the wire's differs by 16%. That is usually mostly the coarser mesh's own error, and no error bar. The density of states on the mesh for the Fermi surface is 4% below the converged one, so λ is probably about as much too low. The figure that is given for the states at the Fermi level is the converged one, and not the mesh's. The phonons' own mesh wasn't refined. At q = (0.5, 0.5, 0.5) in the reciprocal axes of the cell that is given, where a distortion would double the primitive cell, the phonons are merely interpolated, so an instability there could be missed."]}, "run_times": {"this_property": ["Our DFT code, r²SCAN single point, 2 runs (24 atoms): 20 s (16 k-points) and 89 s (5×5×5 k-mesh) on 4 vCPUs (Intel Xeon).", "Our DFT code, r²SCAN relaxation, 2 runs (24 atoms, 4 steps): 18 s (4×4×4 k-mesh) and 19 s (3×3×3 k-mesh) on 16 vCPUs (Intel Xeon).", "Our DFT code, r²SCAN DFPT electron–phonon coupling with its ground state, Boltzmann resistivity and Eliashberg equations (24 atoms, 32 k-points, 4-point q-mesh, 864-point fine k- and q-mesh): 6.3 h on 60 vCPUs (Intel Xeon).", "Together these used 379 vCPU-hours."]}}